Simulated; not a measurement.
{"formula": "C7H8ClNO", "space_group": "P2_1/c", "property": "spin–orbit splittings at the band edges", "method": {"name": "r²SCAN with spin–orbit coupling", "program": "dft", "known_error": "In our tests on 11 semiconductors with no atom heavier than tellurium, r²SCAN's split-off energies were typically 5% under the measured ones (in Carrier and Wei, arXiv:cond-mat/0403409), while its gaps are usually too narrow, and its spin splittings have had only one test against measurement (Sakano et al., arXiv:1205.3005)."}, "notes": ["The bands, and so the gap, were made self-consistent with spin–orbit coupling, with no atom moved.", "The crystal has an inversion, which with time reversal keeps every level twofold, so no band's spins are split.", "Coordinates of k are in the reciprocal axes of the conventional cell.", "The remaining notes are on the crystal's structure and ground state.", "In a crystal of molecules, the gap in r²SCAN+rVV10 was typically 35 to 45% narrower than by G₀W₀ in our tests."], "structure": {"cell": {"a": 8.291, "b": 6.751, "c": 13.052, "beta": 103.61}, "sites": [["C", "4e", 0.003, 0.1396, 0.3851], ["C", "4e", 0.1874, 0.1295, 0.4206], ["C", "4e", 0.2158, 0.0896, 0.232], ["C", "4e", 0.2881, 0.1198, 0.3387], ["C", "4e", 0.3164, 0.0755, 0.1617], ["C", "4e", 0.4456, 0.6226, 0.201], ["C", "4e", 0.4601, 0.1355, 0.3724], ["H", "4e", 0.0379, 0.7238, 0.1876], ["H", "4e", 0.043, 0.4876, 0.1308], ["H", "4e", 0.0483, 0.7003, 0.0519], ["H", "4e", 0.0825, 0.0766, 0.2019], ["H", "4e", 0.2712, 0.0462, 0.0781], ["H", "4e", 0.3118, 0.6329, 0.1823], ["H", "4e", 0.438, 0.5906, 0.3545], ["H", "4e", 0.4804, 0.6596, 0.0455], ["O", "4e", 0.2591, 0.121, 0.5132], ["N", "4e", 0.4811, 0.0948, 0.1969], ["Cl", "4e", 0.2268, 0.6144, 0.4033]], "relaxed_in": "r²SCAN+rVV10", "starting_structure": "a measured one from the Crystallography Open Database"}, "values": {"r²SCAN_gap_without_the_coupling_eV": 2.53, "r²SCAN_gap_with_the_coupling_eV": 2.52, "valence_top_at": "near k = (0.5, 0, −0.33)", "conduction_bottom_at": "near k = (0.5, 0.25, 0)", "valence_spin_splitting_meV": 0, "valence_spin_splitting_coefficient_α_eV_Å": 0, "conduction_spin_splitting_meV": 0, "conduction_spin_splitting_coefficient_α_eV_Å": 0}, "ground_state": {"method": "r²SCAN+rVV10", "program": "dft", "energy_above_hull_meV_per_atom": 220, "magnetic_order": "none"}, "notes_on_the_results": {"notes": ["Without the coupling, neither edge is a threefold level that lies clear of the other bands, so no split-off energy is given.", "The remaining notes are on the crystal's structure and ground state.", "Its volume ends 8% smaller than in the measured structure from which it began. The calculation leaves out thermal and zero-point expansion."]}, "run_times": {"this_property": ["r²SCAN single point, 2 runs (72 atoms): 9 s (18 k-points) and 15 s (60 k-points) on 16 vCPUs (Intel Xeon).", "r²SCAN single point with band energies, 3 runs (72 atoms, 18 k-points): from 13 s (bands at 10 k-points) to 19 s (bands at 46 k-points) on 16 vCPUs (Intel Xeon), summing to 48 s.", "r²SCAN+SOC single point with band energies (72 atoms, 18 k-points, with a search for the band edges over many further k-points): 25 s on 16 vCPUs (Intel Xeon).", "Together these used 26 vCPU-minutes."]}}